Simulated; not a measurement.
{"formula": "NaCd4P3", "space_group": "R-3m", "property": "band gap under pressure", "method": {"name": "r²SCAN, from cells of slightly less and more volume with the shape and atoms relaxed, at 0 K", "program": "dft", "known_error": "In our tests of r²SCAN on nine mostly stiff crystals without moments, the gap's dE/d ln V was on average 1.0 eV from the measured one and its dE/dP 7 meV per GPa, though a soft crystal's error per GPa can be many times that."}, "caution": "Some of these results are doubtful; see the notes after them.", "structure": {"cell": {"a": 4.346, "c": 33.447}, "sites": [["Na", "3a", 0, 0, 0], ["Cd", "6c", 0, 0, 0.2005], ["Cd", "6c", 0, 0, 0.4018], ["P", "3b", 0, 0, 0.5], ["P", "6c", 0, 0, 0.278]], "relaxed_in": "r²SCAN", "starting_structure": "a calculated one from the Open Quantum Materials Database"}, "values": {"gap_slope_with_pressure_meV_per_GPa": 14.6, "gap_slope_with_log_volume_eV": -0.62, "least_direct_gap_slope_with_log_volume_eV": -0.62, "hydrostatic_bulk_modulus_GPa": 42.7}, "ground_state": {"method": "r²SCAN", "program": "dft", "energy_above_hull_meV_per_atom": 0, "band_gap_eV": 0.39, "magnetic_order": "none"}, "notes_on_the_results": {"notes": ["With 1% less and more volume (steps of 0.01 in ln V), and the shape and atoms relaxed, the pressure changes by +0.44 and −0.42 GPa, which is a bulk modulus of 42.7 GPa. Each 1% of volume changes a by 0.19% and c by 0.62%.", "The r²SCAN gap changes by +6 meV when squeezed and by −7 meV when stretched, so dE/d ln V is −0.62 eV and dE/dP is 14.6 meV per GPa.", "The gap stays direct, so the least direct gap has nearly the same slope.", "A slope of under 1 eV in the volume is within the method's error, so even its sign is unsure.", "The remaining notes are on the crystal's structure and ground state.", "In r²SCAN, a gap as narrow as this crystal's is often half the real one, or less."]}, "run_times": {"this_property": ["r²SCAN relaxation in a fixed cell, 5 runs (8 atoms, 338 k-points): from 5 s (1 step) to 11 s (4 steps) on 16 vCPUs (AMD EPYC), summing to 44 s.", "r²SCAN single point with band energies, 3 runs (8 atoms, 144 k-points, bands at 22 k-points): 7 s each on 4 vCPUs (AMD EPYC), summing to 21 s.", "Together these used 13 vCPU-minutes."]}}